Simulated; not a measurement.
{"formula": "AgInSe2", "space_group": "P3m1", "property": "relaxed structure and formation energy", "method": {"name": "r²SCAN+rVV10", "program": "dft"}, "notes": ["A learned potential took the relaxation's first steps, and DFT finished it. No distortion of lower symmetry was looked for, except any that an order of spins or orbitals brings, so the crystal may be unstable against one.", "The hull is built from a list of measured and predicted phases of these elements, in the same method. Most of those were relaxed by a learned potential and then loosely by DFT, which in a few left the potential's cell as it was.", "In our tests the cohesive energies of 22 transition metals missed by 0.4 eV per atom on average, and a compound carries its elements' errors in proportion.", "A label such as Se1 counts that element's sites, in the structure's order.", "The formation energy is relative to fcc Ag, fcc In and trigonal Se.", "r²SCAN+rVV10 puts Cu's and Ag's filled d levels too high, so such a compound's gap is typically 0.6 to 1.1 eV too narrow, and can close."], "caution": "Some of these results are doubtful; see the notes after them.", "structure": {"cell": {"a": 4.288, "c": 7.001}, "sites": [["Ag", "1a", 0, 0, 0], ["In", "1b", "1/3", "2/3", 0.4533], ["Se", "1a", 0, 0, 0.6114], ["Se", "1b", "1/3", "2/3", 0.0952]], "relaxed_in": "r²SCAN+rVV10", "before_relaxation": {"source": "a calculated one from the Alexandria database", "space_group": "P3m1", "cell": {"a": 4.368, "c": 7.095}, "sites": [["Ag", "1a", 0, 0, 0], ["In", "1b", "1/3", "2/3", 0.4481], ["Se", "1a", 0, 0, 0.605], ["Se", "1b", "1/3", "2/3", 0.0876]]}}, "values": {"formation_energy_eV_per_atom": -0.405, "energy_above_hull_meV_per_atom": 94, "cohesive_energy_eV_per_atom": 3.21, "band_gap_eV": 0.0, "states_at_fermi_level_per_eV_per_atom": 0.18, "unenhanced_sommerfeld_coefficient_mJ_per_K2_per_mol_of_atoms": 0.43, "density_g_per_cm3": 5.67, "volume_Å3_per_atom": 27.88, "magnetic_order": "none", "dimensions_of_bonding": 3, "is_polar": true, "nearest_neighbours_Å": {"In–Se": 2.51, "Ag–Se": 2.56}, "neighbours": {"Ag": "4 Se (3 at 2.56 and 1 at 2.72 Å) [AgSe₄ tetrahedron, angles 105 to 113°]", "In": "4 Se (1 at 2.51 and 3 at 2.71 Å) [InSe₄ tetrahedron, angles 104 to 114°]", "Se1": "3 In at 2.71 Å and 1 Ag at 2.72 Å", "Se2": "1 In at 2.51 Å and 3 Ag at 2.56 Å"}, "lowest_mixture_of_other_formulas": [{"formula": "AgIn3Se5", "space_group": "P1", "share_of_atoms": 0.75, "formation_energy_eV_per_atom": -0.6, "structure_is_by_analogy": true}, {"formula": "Ag2Se", "space_group": "P2_12_12_1", "share_of_atoms": 0.25, "formation_energy_eV_per_atom": -0.125, "structure_is_from": "the Materials Project"}], "energy_above_that_mixture_meV_per_atom": 76}, "measured": ["Measured on AgInSe2 (chalcopyrite, I-42d): band gap 1.2 eV (direct).", "Measured on AgInSe2 (I-42d): band gap 1.22 eV (single crystal, 295 K, optical absorption edge).", "Measured on AgInSe2 (I-42d): band gap 1.2 eV.", "Measured on AgInSe2 (I-42d): cohesive energy 3.122 eV per atom (heat of atomization).", "Measured on AgInSe2 (I-42d): cohesive energy 3.122 eV per atom (mass spectrometry).", "Measured on AgInSe2 (chalcopyrite, I-42d): density 5.82 g/cm³ (298 K).", "Measured on AgInSe2 (chalcopyrite, I-42d): density 5.8 g/cm³.", "Measured on AgInSe2 (chalcopyrite, I-42d): density 5.81 g/cm³ (X-ray).", "Measured on AgInSe2 (I-42d): formation enthalpy -241.8 kJ/mol.", "Measured on InAgSe2 (I-42d): volume 27.00 Å³/atom (diffraction).", "Measured on InAgSe2 (I-42d): volume 27.27 Å³/atom (diffraction)."], "notes_on_the_results": {"notes": ["The states at the Fermi level are averaged over about 0.1 eV. Its bands overlap so little that this average may be what gives it most of them, so they and the Sommerfeld coefficient are only rough.", "Through its 4 Se, Ag shares corners with 6 Ag (Ag–Se–Ag 113°) and 6 In. Through its 4 Se, In shares corners with 6 Ag and 6 In (In–Se–In 104°).", "The crystal lies 94 meV per atom above another structure of this formula, a measured one (COD 1509409) in space group I-42d. That structure has a formation energy of −0.499 eV per atom and 27.6 Å³ per atom, and is listed with 8 atoms in its primitive cell. On its own mesh of k-points, that structure's gap is 0.4 eV in r²SCAN+rVV10 (a full calculation, which looks between those k-points, may find it up to 1 eV narrower, or closed).", "No lower state came from starting with parallel spins.", "It has no gap, as the valence and conduction bands overlap, by at least 0.16 eV."], "on_the_method": {"known_error": "On compounds with a large volume per atom in our tests, it missed measured formation enthalpies by 0.06 eV per atom and volumes by 1.7% on average. Its competing phases and elements may have used any of our builds. Put on one zero, their energies agreed within 0.13 meV per atom in nine of ten, but about one magnetic run in fifty ended in another state."}}, "run_times": {"relaxation_and_ground_state": ["The learned potential PET-MAD, first guess at the structure, which DFT may not use (4 atoms): 18 s on 4 vCPUs (AMD EPYC).", "r²SCAN+rVV10 single point, 4 runs (4 atoms): from 8 s (320 k-points, light settings) to 12 s (320 k-points, spin-polarised, light settings) on 4 vCPUs (AMD EPYC), summing to 41 s.", "r²SCAN+rVV10 relaxation (4 atoms, 450 k-points, 7 steps): 25 s on 4 vCPUs (AMD EPYC).", "r²SCAN+rVV10 relaxation (4 atoms, 2,304 k-points, 6 steps): 21 s on 16 vCPUs (AMD EPYC).", "r²SCAN+rVV10 single point with band energies, 3 runs (4 atoms, 450 k-points): from 13 s (bands at 42 k-points) to 26 s (bands at 254 k-points) on 4 vCPUs (AMD EPYC), summing to 53 s.", "r²SCAN+rVV10 single point with band energies (4 atoms, 450 k-points, bands at 824 k-points): 16 s on 16 vCPUs (AMD EPYC).", "Together these used 19 vCPU-minutes."]}}